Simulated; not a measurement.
{"fragment": "HI", "formula": "HI", "covered_by": "F*, 16 in the cell, or 10.9 a nm²", "face": "θ-CuAl₂(001)", "about": "Part of a network of reactions for the thermal atomic layer deposition of CuAl2 on itself. The slab was cut from the crystal at rev-vdW-DF2's lattice (a = 6.044, c = 4.870 Å), and is 7.1 Å thick, with its lowest 55% of atoms held and Al outermost. In rev-vdW-DF2 it had the lowest surface energy of 29 endings of 9 low-index faces that aren't polar, each in its smallest cell, at chemical potentials midway between those of the film's equilibria with its two neighbouring solids. In rev-vdW-DF2's tests of this slab with Cl, CO and an adatom, a finer k-mesh than the energies' moved an energy of adsorption by up to 0.07 eV (5.8%), a wider cell (where the site was the same) by 0.02 eV (1.8%), and more held layers by 0.10 eV (8.0%), where the percentages are of those energies' mean size. The film is taken to be this form of the crystal, though it may grow in another, or be amorphous.", "method": "Plane-wave PAW DFT in our DFT code. rev-vdW-DF2 made the structures and vibrations, from starts that learned potentials proposed, and r²SCAN+rVV10, optB88-vdW and RPBE are single points on those structures. optB88-vdW is close kin to rev-vdW-DF2, so their agreement shows little. RPBE has no dispersion, so it binds large fragments too weakly, to the slab and to each other. A star marks what is adsorbed. Energies are electronic, with no zero-point energy unless they say so. PET-MAD ran with D3 dispersion. The slab is Al64Cu24, with its lowest 48 atoms held, in a cell of 1.46 nm² by 25 Å, with a dipole correction. Its k-mesh is 3×3 for structures and 3×3 for energies, which are extrapolated from a Gaussian smearing of 0.2 eV. Each energy had a search for lower electronic states. rev-vdW-DF2's also tested for a magnet, and the other methods have spin only where it found one. In a bond or a structure the slab's atoms are marked (s) and the layer's (l), and z is from the slab's highest atom under the layer alone. Atoms count as bonded within 1.22 times the sum of their covalent radii plus 0.1 Å, and hollows of different stacking aren't told apart. Wavenumbers are with the slab held still, so by the reduced mass the stretch of a bond to one of its atoms is too low, by up to about half where that atom is much the lighter. The layer is held still too, so the stretch of a heavy atom's bond to one of its light atoms can be several times too low. The layer's copies are spectators, and whatever the equation names is added to them. Every structure has that same count, which stay whole on the slab but are arranged anew, and its energy is taken against the layer alone, as its own search arranged it, which needn't be the lowest way. What is added can squeeze the spectators into the rest of a small cell, which can cost more than on a wide face at this coverage. Only a metal atom that is added, bare or in a complex, may bond to spectators, and not if one of its ligands is their like. Any other bond to one counts as another species, and so as another step. Whether such a layer would form, or last at a process's temperature, isn't tested here.", "the_layer_alone_in_rev-vdW-DF2": {"copies_by_their_bonds": {"F to 2 Al": 14, "F to 1 Al": 2}, "it_rebuilds_the_face": "It moves atoms of the slab by up to about 1.5 Å."}, "known_errors": ["Against 9 binding energies of H, O and small molecules on Ru, Rh and Ir, derived from measurements, the mean absolute error was 0.33 eV (29% of the mean size) in rev-vdW-DF2, 0.49 (43%) in r²SCAN+rVV10, 0.33 (29%) in optB88-vdW and 0.29 (25%) in RPBE. In rev-vdW-DF2, all of them were too strong. RPBE's error is mostly that of NH₃ and two alkanes, which it binds too weakly or not at all. In rev-vdW-DF2, 7 differences between them of over 0.2 eV (0.61 on average) were 25% off, and 100% had the right sign. So rev-vdW-DF2 missed our pass mark (0.2 eV and 25%, with differences under 50% off and 85% right in sign). Trends between faces are barely tested. No measured case had a halogen, a precursor or a large ligand, or was on Mo or a compound.", "That check is of clean faces. Among spectators only two values were checked, water's binding among O on Ru and CO's barrier to burning among O on Rh (with 0.44 of a layer, against the measured 0.5), and the mean absolute error was 0.18 eV (20% of the mean size) in rev-vdW-DF2, 0.33 (37%) in r²SCAN+rVV10, 0.18 (21%) in optB88-vdW and 0.27 (30%) in RPBE. These are too few for a pass.", "A lower arrangement may exist. A fragment that is no step's reactant has seldom had such a start.", "Of 161 random states and tops on covered faces, a search twice as long from another seed found one lower by over 0.1 eV for 29 (18%), by 1.12 eV at most, and only a higher one for 25. It found one for 1 of the 2 that had none.", "In 14 random cases with no spin in the narrower cells, VASP's r²SCAN+rVV10 gave the saddles' heights over their two ends within 0.008 eV of this program's on average (1.0% of their mean size), and 0.04 eV at worst."], "search": "The learned potential PET-MAD relaxed 56 starts, and then 32 changes to the lowest. Some were set aside, as it broke up (13 starts); it bonded to a spectator (9 starts); one of the slab's atoms left its site (6 starts). Another learned potential relaxed the lowest again. DFT relaxed 5 of the proposed structures.", "reaction": "HI(g) → HI*", "its_energy_eV": {"covered": {"optB88-vdW": -0.01, "RPBE": 0.43, "signs": "too near zero to tell"}, "clean": {"rev-vdW-DF2": -0.33, "r²SCAN+rVV10": -0.31, "optB88-vdW": -0.36, "RPBE": 0.0}}, "rise_from_the_clean_face_eV": {"r²SCAN+rVV10": 0.28, "optB88-vdW": 0.35, "RPBE": 0.43, "signs": "agree"}, "in_rev-vdW-DF2": {"bonded": "no bond to the slab", "bonded_on_the_clean_face": "no bond to the slab", "bonds_to_the_slab_Å": "none, and the nearest contact is 3.27 Å", "own_bonds_Å": {"I1–H2": 1.64}, "bader_charge_e": "not given, as its basins were doubtful", "work_function_eV": {"the_layer_alone": 4.83, "with_it": 5.09}, "wavenumbers_cm-1": "37 39 41 256 334 2088", "to_the_nearest_spectators_Å": ["H2–F(l) 1.95", "I1–F(l) 3.46", "I1–F(l) 3.50"], "structure_Å": "I1 0.00 0.00 2.29; H2 -1.63 -0.03 2.12; F(l) -3.20 -0.02 0.96; F(l) -0.79 2.87 0.54; F(l) -0.44 -3.11 0.75"}, "doubts": ["Some of these results are doubtful; see the notes after them."], "notes_on_the_results": {"doubts": ["HI*, with the layer, moves an atom of the slab by about 1.8 Å, so it doesn't simply lie on the face as that was cut.", "In rev-vdW-DF2 1 of 5 starts of HI* on the clean face didn't stay as they were. The lowest of those became H* + I*, 1.44 eV below the given state, which may be short-lived."]}, "run_times": ["a search for a fragment's layers with the learned potential PET-MAD (112 atoms): 1,731 s on 16 vCPUs (AMD EPYC).", "anneals by molecular dynamics, and relaxations with a learned potential, and not DFT (104 atoms): 91 s on one shared H100.", "relaxations with a learned potential, and not DFT, 2 runs (104 to 106 atoms): 2 s each on one shared H100.", "rev-vdW-DF2 relaxation of a slab in our DFT code, 10 runs (104 to 106 atoms): 76 to 930 s each on 16 vCPUs (AMD EPYC, Intel Xeon).", "rev-vdW-DF2 single point on a slab in our DFT code, with a search for lower electronic states, 6 runs (104 to 106 atoms): 69 to 865 s each on 16 vCPUs (AMD EPYC, Intel Xeon).", "a search for a fragment's poses with the learned potential PET-MAD (90 atoms): 106 s on 16 vCPUs (AMD EPYC).", "a search for a fragment's poses among spectators with the learned potential PET-MAD (106 atoms): 530 s on 16 vCPUs (AMD EPYC).", "r²SCAN+rVV10 single point on a slab in our DFT code, with a search for lower electronic states, 3 runs (104 to 106 atoms): 161 to 255 s each on 16 vCPUs (AMD EPYC, Intel Xeon).", "optB88-vdW single point on a slab in our DFT code, with a search for lower electronic states, 3 runs (104 to 106 atoms): 54 to 155 s each on 16 vCPUs (AMD EPYC, Intel Xeon).", "RPBE single point on a slab in our DFT code, with a search for lower electronic states, 3 runs (104 to 106 atoms): 35 to 178 s each on 16 vCPUs (AMD EPYC, Intel Xeon).", "rev-vdW-DF2 force constants of an adsorbate by finite differences in our DFT code (106 atoms): 420 s on 16 vCPUs (Intel Xeon)."]}